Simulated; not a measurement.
{"formula": "Ba4As2S", "space_group": "Fd-3m", "property": "electric field gradients and quadrupole couplings", "method": {"name": "r²SCAN+rVV10", "program": "dft", "known_error": "In our tests on 74 crystals, 83 quadrupole couplings of various elements lay typically 10% from the measured ones, and within 25% four times in five, though small ones can be far off."}, "notes": ["The gradients are for atoms at rest. Vzz is the tensor's principal value of largest size. A coupling is the size of eQVzz/h, for the isotope's tabulated quadrupole moment Q (Stone, IAEA, INDC(NDS)-0833, 2021)."], "caution": "The crystal's structure or ground state is in some doubt; see the notes after the results.", "structure": {"origin_choice": 2, "cell": {"a": 13.466}, "sites": [["Ba", "32e", 0.2409, 0.2409, 0.2409], ["As", "16c", 0, 0, 0], ["S", "8b", 0.375, 0.375, 0.375]], "relaxed_in": "r²SCAN+rVV10", "starting_structure": "a calculated one from the Alexandria database"}, "values": {"sites": {"Ba": {"Vzz_1e21_V_per_m2": -9.27, "asymmetry": 0.0, "isotope": "137Ba", "quadrupole_coupling_size_MHz": 52.9, "highest_NQR_line_MHz": 26.5}, "As": {"Vzz_1e21_V_per_m2": -6.0, "asymmetry": 0.0, "Vzz_axis": "along ⟨111⟩", "isotope": "75As", "quadrupole_coupling_size_MHz": 45.1, "highest_NQR_line_MHz": 22.6}, "S": {"Vzz_1e21_V_per_m2": 0.0}}}, "ground_state": {"method": "r²SCAN+rVV10", "program": "dft", "energy_above_hull_meV_per_atom": 164, "magnetic_order": "none"}, "notes_on_the_results": {"notes": ["Among the atoms of As, Vzz lies along 4 different directions.", "By Löwdin's projections, As's p orbital along the axis of Vzz holds 1.38 electrons, and the two across it 1.35 each on average. These counts move charge from anions to cations, so they compare only between sites with like neighbours, and to about 0.03 electron. In our tests an imbalance of under 0.2 electron followed the gradient poorly.", "The remaining notes are on the crystal's structure and ground state.", "The crystal lies 164 meV per atom above another structure of this formula, one built by analogy with a form of Ca₄As₂S, in space group I-42d.", "At its size, the gap in r²SCAN+rVV10 is typically 20 to 40% too narrow, by our tests, and can be under half the real one."]}, "run_times": {"this_property": ["r²SCAN+rVV10 single point with electric field gradients (14 atoms, 4×4×4 k-mesh): 26 s on 4 vCPUs (AMD EPYC).", "r²SCAN+rVV10 single point (14 atoms, 4×4×4 k-mesh): 34 s on 4 vCPUs (AMD EPYC).", "Together these used 4.0 vCPU-minutes."]}}